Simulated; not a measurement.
{"formula": "Ba4CmIr3O12", "space_group": "C2/m", "property": "band gap", "method": {"name": "HSE06, without phonons or spin–orbit coupling", "program": "dft", "known_error": "We have no test on such magnets, and in our tests on four magnetic dioxides of actinides HSE06 missed the measured gap by 0.3 eV on average."}, "notes": ["Whether the gap is direct is judged in the zone of the magnetic cell, which is twice as large as the crystal's primitive cell and folds its bands.", "HSE06 with spin–orbit coupling isn't set up here for magnets.", "Spin–orbit coupling, which is left out, may change this gap.", "The remaining notes are on the crystal's structure and ground state.", "Nearly all the compounds of Cm from which the hull is built are copies of like elements' compounds, so a missing competing phase is likelier than usual.", "Without a U, r²SCAN can turn an insulating oxide or halide with moments into a metal.", "The magnetic orders were compared without spin–orbit coupling, which is strong on Ir, and can change which is lowest.", "r²SCAN can give a metal moments that are too large, or that the real one lacks, and can choose the wrong order."], "caution": "Some of these results are doubtful; see the notes after them.", "structure": {"cell": {"a": 10.227, "b": 5.927, "c": 10.58, "beta": 111.57}, "sites": [["Ba", "4i", 0.129, 0, 0.3907], ["Ba", "4i", 0.2776, 0, 0.8506], ["Cm", "2a", 0, 0, 0], ["Ir", "2d", 0, 0.5, 0.5], ["Ir", "4i", 0.4262, 0, 0.2437], ["O", "4i", 0.2362, 0, 0.1108], ["O", "4i", 0.3761, 0, 0.6115], ["O", "8j", 0.0197, 0.2635, 0.8556], ["O", "8j", 0.1178, 0.265, 0.6338]], "relaxed_in": "r²SCAN", "starting_structure": "a guess, made by putting other elements into another crystal's structure, with its cell estimated from like compounds, by learned potentials and a fit to DFT's volumes"}, "values": {"band_gap_eV": 0.72, "gap_type": "indirect", "least_direct_gap_eV": 0.78, "band_gap_with_spin_orbit_eV": null}, "ground_state": {"method": "r²SCAN", "program": "dft", "energy_above_hull_meV_per_atom": 0, "band_gap_eV": 0.0, "band_gap_with_spin_orbit_eV": 0.0, "magnetic_order": "antiferromagnetic"}, "notes_on_the_results": {"notes": ["HSE06 can hold up moments and open a false gap in a compound of a 4d or 5d metal that is really a metal, as many ruthenates and molybdates are.", "The structure was relaxed as a metal's, since r²SCAN leaves it no gap.", "The remaining notes are on the crystal's structure and ground state.", "The ground state's Fermi level lies about 0.3 eV below a gap of about 0.3 eV, with 4 holes between them for every 40 atoms.", "Spin–orbit coupling takes the ground state's density of states at the Fermi level from 0.35 to 0.20 per eV per atom."]}, "run_times": {"this_property": ["HSE06 single point with band energies, 3 runs (40 atoms, 30 k-points, spin-polarised): from 67 min (bands at 5 k-points) to 3.8 h (bands at 10 k-points) on 32 vCPUs, summing to 8.1 h.", "PBEsol+U single point, 6 runs (40 atoms, 9 k-points, spin-polarised): 48 s to 3.1 min each on 4 vCPUs (Intel Xeon), summing to 11 min.", "PBEsol+U search for the lowest filling of the orbitals (40 atoms, 9 k-points, spin-polarised, light settings): 8.3 min on 4 vCPUs (Intel Xeon).", "Together these used 260 vCPU-hours."]}}